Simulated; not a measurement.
{"formula": "CuPd2F11", "space_group": "Ibam", "property": "Bader charges", "method": {"name": "r²SCAN+rVV10, with Bader's analysis of the density", "program": "our DFT code", "known_error": "In our tests on over 100 crystals, our DFT code's and VASP's mean charges of an element differed by 0.01 e in the median, and by about 0.3 e at most, in perchlorates, where our DFT code's match a calculation with all the electrons."}, "notes": ["Sites are numbered by element in the order of the structure's list, and are given only where an element's atoms differ by 0.05 e or more.", "A Bader charge is not an oxidation state: in a salt it's usually smaller, and in an alloy it also counts how the atoms share the space.", "Our own script averages the atoms' charges, and gives any maximum of the density on a bond between two like atoms of a non-metal or metalloid to those atoms.", "Electrons between the atoms, as in an electride, count as an atom's unless the density has a maximum there.", "The remaining notes are on the crystal's structure and ground state.", "Without a U, r²SCAN+rVV10 can turn an insulating oxide or halide with moments into a metal.", "r²SCAN+rVV10 can give a metal moments that are too large, or that the real one lacks, and can choose the wrong order."], "structure": {"cell": {"a": 7.634, "b": 10.672, "c": 10.271}, "sites": [["Cu", "4a", 0, 0, 0.25], ["Pd", "8j", 0.2276, 0.4104, 0], ["F", "4d", 0.5, 0, 0], ["F", "8j", 0.0614, 0.8274, 0], ["F", "16k", 0.1459, 0.3102, 0.1335], ["F", "16k", 0.178, 0.0261, 0.1309]], "relaxed_in": "r²SCAN+rVV10", "starting_structure": "a calculated one from the Alexandria database"}, "values": {"mean_charges_e": {"Cu": 1.47, "Pd": 1.97, "F": -0.49}, "charges_of_unlike_sites_e": {"F1": -0.59, "F2": -0.44, "F3": -0.43, "F4": -0.56}, "mean_basin_volumes_Å3": {"Cu": 12.3, "Pd": 10.3, "F": 14.8}}, "ground_state": {"method": "r²SCAN+rVV10", "program": "our DFT code", "energy_above_hull_meV_per_atom": 137, "magnetic_order": "ferrimagnetic"}, "notes_on_the_results": {"notes": ["The basins leave out 6% of the cell, where the density is under 0.001 electrons per bohr³.", "The remaining notes are on the crystal's structure and ground state.", "The ground state's Fermi level lies about 0.1 eV below a gap of about 1.2 eV, with 2 holes between them for every 28 atoms."]}, "run_times": {"this_property": ["Our DFT code, r²SCAN+rVV10 single point with Bader charges, 2 runs (28 atoms, 256 k-points, spin-polarised): 1.7 to 2.0 min each on 16 vCPUs (AMD EPYC)."]}}